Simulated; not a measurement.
{"formula": "GdOF", "space_group": "P4/nmm", "property": "relaxed structure and formation energy", "method": {"name": "r²SCAN", "program": "dft", "known_error": "On oxides and halides in our tests, it missed measured formation enthalpies by 0.07 eV per atom and volumes by 1% on average. Its competing phases and elements may have used any of our builds. Put on one zero, their energies agreed within 0.13 meV per atom in nine of ten, but about one magnetic run in fifty ended in another state."}, "notes": ["A learned potential took the relaxation's first steps, and DFT finished it. No distortion of lower symmetry was looked for, except any that an order of spins or orbitals brings, so the crystal may be unstable against one.", "The hull is built from a list of measured and predicted phases of these elements, in the same method. Most of those were relaxed by a learned potential and then loosely by DFT, which in a few left the potential's cell as it was.", "The formation energy is relative to ferromagnetic hcp Gd, O₂ molecules and F₂ molecules.", "The relaxed crystal is itself among the listed phases, one from the Materials Project.", "The gap in r²SCAN is typically 20 to 30% too narrow, by our tests.", "r²SCAN can choose the wrong magnetic order, or give one to a crystal that really has none."], "structure": {"origin_choice": 2, "cell": {"a": 3.894, "c": 5.553}, "sites": [["Gd", "2c", 0.25, 0.25, 0.2129], ["O", "2a", 0.75, 0.25, 0], ["F", "2b", 0.75, 0.25, 0.5]], "relaxed_in": "r²SCAN", "before_relaxation": {"source": "a calculated one from the Alexandria database", "space_group": "P4/nmm", "origin_choice": 2, "cell": {"a": 3.924, "c": 5.608}, "sites": [["Gd", "2c", 0.25, 0.25, 0.2117], ["O", "2a", 0.75, 0.25, 0], ["F", "2b", 0.75, 0.25, 0.5]]}}, "values": {"formation_energy_eV_per_atom": -4.099, "energy_above_hull_meV_per_atom": 9, "cohesive_energy_eV_per_atom": 6.68, "band_gap_eV": 4.71, "gap_is_direct": false, "least_direct_gap_eV": 4.75, "density_g_per_cm3": 7.58, "volume_Å3_per_atom": 14.03, "magnetic_order": "antiferromagnetic", "kind_of_order_is_decided_in_this_method": true, "net_moment_μB_per_formula_unit": 0.0, "dimensions_of_bonding": 3, "is_polar": false, "nearest_neighbours_Å": {"Gd–O": 2.28, "Gd–F": 2.52}, "neighbours": {"Gd": "4 O at 2.28 Å and 4 F at 2.52 Å [GdO₄F₄ cube]", "O": "4 Gd at 2.28 Å", "F": "4 Gd at 2.52 Å"}, "shortest_distances_of_other_pairs_Å": {"Gd–Gd": 3.63}, "lowest_mixture_of_other_formulas": [{"formula": "Gd5O4F7", "space_group": "C2", "share_of_atoms": 0.762, "formation_energy_eV_per_atom": -4.173, "structure_is_by_analogy": true}, {"formula": "Gd2O3", "space_group": "Ia-3", "share_of_atoms": 0.238, "formation_energy_eV_per_atom": -3.722, "structure_is_from": "the Materials Project"}], "energy_above_that_mixture_meV_per_atom": -34}, "measured": ["Measured on GdOF (phase not stated): density 7.67 g/cm³.", "Measured on GdOF (R-3m): formation enthalpy -1201 kJ/mol (powder, 298 K, oxide melt drop solution calorimetry)."], "notes_on_the_results": {"notes": ["Through its 4 O and 4 F, Gd shares edges with 12 Gd.", "The crystal lies 9 meV per atom above another structure of this formula, one from the Materials Project in space group R-3m. That structure has a formation energy of −4.108 eV per atom and 13.8 Å³ per atom, and is listed with 6 atoms in its primitive cell. On its own mesh of k-points, that structure's gap is 4.9 eV in r²SCAN (a full calculation may find another magnetic order, and a gap that differs by about 1 eV). The Materials Project or the COD lists a sample in that space group.", "The band gap is indirect, from a point near k = (0.24, 0.24, 0.48) to A. The least direct gap lies at A. Here k is in the reciprocal axes of the conventional cell."]}, "run_times": {"relaxation_and_ground_state": ["The learned potential PET-OMat, first guess at the structure, which DFT may not use (6 atoms): 5 s on 4 vCPUs (AMD EPYC).", "r²SCAN single point, 11 runs (spin-polarised): from 6 s (6 atoms, 64 k-points, light settings) to 19 s (6 atoms, 490 k-points) on 4 vCPUs (Intel Xeon), summing to 1.7 min.", "r²SCAN relaxation (6 atoms, 100 k-points, spin-polarised, 6 steps): 12 s on 4 vCPUs (Intel Xeon).", "r²SCAN single point with band energies, 3 runs (6 atoms, 490 k-points, spin-polarised): from 16 s (bands at 6 k-points) to 37 s (bands at 89 k-points) on 4 vCPUs (Intel Xeon), summing to 78 s.", "Together these used 13 vCPU-minutes."]}}